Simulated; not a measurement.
{"material": "amorphous SiO₂/largely crystalline HfO₂ with an oxide layer of 50% B and 50% Y", "family": "dipole layers between amorphous silica and largely crystalline hafnia", "design": {"dopant": "B", "codopant": "Y", "share": 50}, "added_cations_1e14_per_cm2": {"B": 3.63, "Y": 3.63}, "method": "Learned potentials made this structure. NEP89 quenched the two films, and PET-MAD relaxed them, and then, with every mass set to 25 u, melted the middle of the stack at 5000 K, held it at 3200 K for 4.5 ps, cooled it to 1400 K in 9 ps and then to 100 K, and relaxed it. r²SCAN at 500 eV (PAW, Γ point, dipole correction) then relaxed it for up to 12 steps, towards 0.12 eV/Å. Atoms tagged 0 stayed where the potentials put them, and those tagged 2 moved as one body. The undoped stacks' and crystalline oxides' values were calculated beforehand in the DFT code, with the same PAW files. A threshold shift is the vacuum step of a blank, which is the same stack with a layer of HfO₂, less this stack's.", "check_against_measurements": "This method missed its check: for six elements, differences between mean shifts were 0.32 V off, where 0.25 was allowed and predicting no change gives 0.44. That supports a large change's direction, and not its size. The other quantities are unchecked. No measured shift was compared for B. Measured with Y alone, in other stacks: −0.14 V for 0.1 nm of its oxide, and −0.22 V for 0.7 nm (Zheng et al., IEEE Transactions on Electron Devices, 2022).", "limits": "There is no silicon channel, gate metal or fixed charge, and the layer was put at the interface by hand. The potentials have no explicit long-range electrostatics. PET-MAD's energies favour large dipoles more than r²SCAN's do, so it probably exaggerates differences between layers. The slab's free faces can set its gap. The melt's height is fixed by an assumed volume for each oxide, which the added thickness mostly repeats.", "note": "This is one small glass. Its step scatters from glass to glass by 0.6 to 1.2 V, depending on the layer, so only the mean of many is a prediction. A state's shares are as the DFT code divides it among the atoms, and another division would give other shares.", "zero_of_the_shifts": "The blank only adds HfO₂ to HfO₂, which should shift nothing, yet its vacuum step lies 0.26 ± 0.05 V from that of the stack with no layer, for an unknown cause. So the zero of these shifts is unsure by about that much, and those from the blank were mostly more negative than the measured ones. This layer's mean shift is negative from the blank and positive from the stack with no layer, so the calculation doesn't show which way it moves a threshold.", "threshold_shift_of_all_cells_V": {"mean": -0.194, "standard_error": 0.08, "cells": 128, "mean_from_the_stack_with_no_layer": 0.071}, "r2SCAN": {"vacuum_step_hafnia_less_silica_eV": -1.093, "slab_gap_eV": 4.59, "highest_filled_state_shares": {"Si": 0.0, "O": 0.95, "Hf": 0.05, "Y": 0.0, "B": 0.0}, "lowest_empty_state_shares": {"Si": 0.0, "O": 0.39, "Hf": 0.6, "Y": 0.0, "B": 0.0}, "threshold_shift_V": -0.929, "largest_force_left_eV_per_angstrom": 0.063, "dopants": {"B": {"effective_coordination_number": 2.95, "oxygen_bond_angstrom": 1.368, "share_of_its_oxygens_on_Si": 0.36, "share_of_its_oxygens_on_Hf": 0.36}, "Y": {"effective_coordination_number": 4.69, "oxygen_bond_angstrom": 2.207, "share_of_its_oxygens_on_Si": 0.59, "share_of_its_oxygens_on_Hf": 0.41}}, "Si_O_Si_bridges": 41, "oxygens_on_one_Si": 14, "O_O_bonds": 0}, "structure_from_the_learned_potentials": {"cell_angstrom": [10.5, 10.5, 29.0], "elements": "Si O Si O Si O Si Si O O O Si O Si O O O Si O O O O Si O Si O O O O Si O O O O O O Si Si Si Si Si O O O O O Si O O O O O O O O O Si O O O Si Si O O O Si O Si O O Si Si O O Hf Hf O O Hf O Hf O O O O Hf Hf O Hf O Hf O O Hf O O O O O Hf O Hf O O O O Hf O O O O Hf O O Hf O O Hf Hf O O Hf O Hf Hf O Hf O O O Hf O O O Hf O O O O O O Hf Hf O O Y O O O B O B B Y O O Y O O O Y B O O", "tags": "01010000111111011111110110011001001011101000011110000010000101001101001012122112212112211222111221112121111122121111221112221212122122122212122211111111111111111111", "positions_angstrom": [[3.743, 9.258, 7.322], [5.253, 3.37, 11.051], [0.996, 9.025, 6.48], [3.6, 1.38, 10.841], [5.669, 6.847, 7.488], [3.729, 0.395, 7.535], [1.188, 6.043, 6.161], [9.689, 3.949, 5.929], [9.685, 9.41, 12.326], [4.419, 4.365, 13.346], [9.422, 4.229, 12.219], [8.726, 1.14, 9.368], [1.288, 9.536, 10.639], [1.545, 4.082, 10.809], [6.398, 7.084, 8.913], [6.305, 6.182, 14.831], [6.954, 0.099, 14.436], [8.003, 4.992, 12.297], [0.289, 4.518, 9.903], [8.682, 10.188, 10.047], [8.082, 6.311, 13.237], [0.997, 2.755, 11.642], [3.985, 4.706, 6.282], [9.672, 1.728, 13.184], [5.454, 0.851, 14.574], [5.349, 4.508, 5.356], [6.988, 3.467, 7.19], [9.058, 2.188, 10.568], [5.234, 1.36, 16.044], [10.188, 5.199, 8.595], [9.614, 4.097, 7.557], [3.532, 7.442, 12.243], [8.946, 6.193, 8.88], [3.477, 3.138, 6.521], [1.962, 5.225, 11.864], [4.702, 2.614, 8.602], [5.524, 3.421, 12.634], [0.771, 9.154, 12.161], [4.107, 2.7, 10.098], [4.295, 1.884, 7.218], [9.842, 2.678, 11.921], [2.595, 9.152, 6.172], [4.532, 5.652, 7.532], [8.241, 4.316, 5.224], [0.747, 9.041, 8.091], [2.822, 3.704, 9.929], [2.179, 6.814, 11.666], [8.173, 7.816, 10.748], [1.741, 7.121, 10.1], [8.18, 1.117, 6.186], [0.695, 7.567, 5.814], [9.844, 1.242, 8.195], [0.072, 10.287, 5.992], [0.232, 5.026, 5.343], [2.769, 2.911, 14.286], [2.716, 5.594, 5.757], [6.854, 4.629, 6.039], [5.634, 1.477, 6.405], [7.288, 1.22, 8.597], [7.008, 3.901, 12.933], [9.772, 1.103, 6.544], [8.409, 9.277, 11.32], [5.046, 8.304, 6.985], [3.22, 8.6, 8.715], [7.412, 5.401, 10.836], [7.687, 6.616, 9.797], [6.85, 6.189, 6.548], [1.721, 8.581, 9.356], [0.929, 5.877, 7.772], [10.278, 2.436, 5.745], [1.904, 6.46, 16.504], [7.044, 1.832, 7.1], [1.62, 8.367, 19.91], [2.933, 3.06, 21.763], [5.297, 1.348, 18.112], [1.684, 6.552, 23.35], [5.787, 4.807, 23.773], [9.022, 6.553, 18.107], [2.713, 10.084, 19.631], [0.537, 4.803, 23.776], [1.684, 3.054, 23.349], [4.119, 1.345, 20.1], [8.182, 3.054, 21.764], [5.318, 1.971, 13.353], [1.25, 10.069, 18.186], [9.596, 8.302, 22.245], [6.934, 3.055, 23.35], [5.995, 6.618, 17.901], [2.781, 2.922, 19.699], [0.54, 8.303, 23.77], [4.346, 8.306, 22.245], [5.461, 10.056, 21.96], [3.624, 4.785, 20.078], [4.913, 6.202, 16.259], [6.587, 10.168, 17.883], [0.539, 1.305, 23.772], [8.181, 6.558, 21.763], [6.73, 1.366, 19.731], [0.923, 7.694, 16.773], [5.35, 8.613, 18.113], [2.98, 4.808, 23.722], [7.661, 6.579, 19.607], [0.21, 6.551, 21.96], [4.733, 8.184, 16.142], [4.135, 8.248, 19.896], [0.969, 6.174, 19.135], [7.905, 10.132, 19.572], [9.28, 8.336, 20.116], [0.212, 3.055, 21.959], [2.931, 10.054, 21.762], [9.287, 1.353, 20.043], [9.597, 4.803, 22.246], [3.629, 2.597, 17.918], [6.746, 4.846, 19.922], [0.127, 1.221, 18.464], [1.012, 7.593, 12.545], [8.231, 1.308, 23.721], [1.683, 10.053, 23.347], [0.112, 8.336, 18.541], [1.556, 1.262, 19.959], [4.012, 10.176, 18.095], [9.597, 1.305, 22.246], [5.789, 1.305, 23.775], [6.933, 6.555, 23.348], [7.729, 3.17, 19.731], [2.981, 8.305, 23.72], [2.828, 6.619, 19.676], [2.981, 1.306, 23.715], [9.296, 10.068, 18.081], [8.228, 4.806, 23.718], [4.346, 4.806, 22.246], [9.342, 4.663, 20.101], [8.232, 8.305, 23.722], [8.181, 10.056, 21.764], [10.243, 4.918, 18.304], [5.46, 3.055, 21.961], [2.932, 6.555, 21.763], [5.79, 8.308, 23.772], [8.909, 3.214, 17.926], [0.208, 10.054, 21.96], [6.769, 8.39, 19.678], [4.349, 1.305, 22.244], [6.935, 10.055, 23.351], [5.46, 6.557, 21.958], [4.265, 10.387, 14.016], [2.85, 1.274, 12.782], [6.629, 3.003, 17.776], [7.175, 8.277, 14.202], [3.156, 6.374, 17.631], [7.17, 6.884, 14.088], [7.983, 2.615, 15.794], [3.727, 3.906, 14.438], [7.082, 9.475, 13.6], [9.197, 1.091, 15.107], [7.156, 9.714, 12.258], [3.97, 4.354, 15.699], [3.28, 8.438, 14.142], [1.649, 9.981, 13.245], [1.043, 5.058, 16.546], [1.076, 3.263, 18.538], [2.114, 3.084, 16.431], [7.793, 2.956, 17.059], [0.363, 1.633, 16.416], [2.801, 6.612, 15.171]]}, "structure_after_r2SCAN": {"cell_angstrom": [10.5, 10.5, 29.0], "elements": "Si O Si O Si O Si Si O O O Si O Si O O O Si O O O O Si O Si O O O O Si O O O O O O Si Si Si Si Si O O O O O Si O O O O O O O O O Si O O O Si Si O O O Si O Si O O Si Si O O Hf Hf O O Hf O Hf O O O O Hf Hf O Hf O Hf O O Hf O O O O O Hf O Hf O O O O Hf O O O O Hf O O Hf O O Hf Hf O O Hf O Hf Hf O Hf O O O Hf O O O Hf O O O O O O Hf Hf O O Y O O O B O B B Y O O Y O O O Y B O O", "tags": "01010000111111011111110110011001001011101000011110000010000101001101001012122112212112211222111221112121111122121111221112221212122122122212122211111111111111111111", "positions_angstrom": [[3.743, 9.258, 7.322], [5.114, 3.4, 11.023], [0.996, 9.025, 6.48], [3.509, 1.341, 10.732], [5.669, 6.847, 7.488], [3.729, 0.395, 7.535], [1.188, 6.043, 6.161], [9.689, 3.949, 5.929], [9.538, 9.382, 12.347], [4.222, 4.285, 13.321], [9.294, 4.242, 12.263], [8.715, 1.15, 9.362], [1.198, 9.522, 10.628], [1.479, 4.064, 10.795], [6.398, 7.084, 8.913], [5.926, 6.103, 14.785], [6.668, 0.005, 14.34], [7.848, 4.969, 12.307], [0.221, 4.532, 9.925], [8.654, 10.214, 10.07], [7.809, 6.259, 13.286], [0.889, 2.758, 11.624], [3.985, 4.706, 6.282], [9.503, 1.712, 13.103], [5.19, 0.784, 14.44], [5.349, 4.508, 5.356], [6.988, 3.467, 7.19], [8.992, 2.256, 10.512], [4.769, 1.284, 15.864], [10.188, 5.199, 8.595], [9.614, 4.097, 7.557], [3.429, 7.437, 12.211], [8.946, 6.193, 8.88], [3.477, 3.138, 6.521], [1.903, 5.207, 11.838], [4.702, 2.614, 8.602], [5.357, 3.392, 12.607], [0.616, 9.128, 12.127], [4.022, 2.688, 10.056], [4.295, 1.884, 7.218], [9.73, 2.711, 11.896], [2.595, 9.152, 6.172], [4.532, 5.652, 7.532], [8.241, 4.316, 5.224], [0.747, 9.041, 8.091], [2.72, 3.668, 9.875], [2.096, 6.796, 11.63], [8.173, 7.799, 10.724], [1.699, 7.112, 10.059], [8.18, 1.117, 6.186], [0.695, 7.567, 5.814], [9.844, 1.242, 8.195], [0.072, 10.287, 5.992], [0.232, 5.026, 5.343], [2.501, 2.824, 14.14], [2.716, 5.594, 5.757], [6.854, 4.629, 6.039], [5.634, 1.477, 6.405], [7.288, 1.22, 8.597], [6.847, 3.858, 12.896], [9.772, 1.103, 6.544], [8.302, 9.268, 11.298], [5.046, 8.304, 6.985], [3.22, 8.6, 8.715], [7.351, 5.388, 10.818], [7.679, 6.596, 9.792], [6.85, 6.189, 6.548], [1.709, 8.582, 9.354], [0.929, 5.877, 7.772], [10.278, 2.436, 5.745], [1.381, 6.482, 16.276], [7.044, 1.832, 7.1], [0.994, 8.386, 19.662], [2.267, 3.077, 21.53], [4.707, 1.336, 17.916], [1.018, 6.569, 23.116], [5.122, 4.824, 23.54], [8.415, 6.573, 17.84], [2.093, 10.101, 19.399], [-0.128, 4.82, 23.542], [1.019, 3.072, 23.116], [3.491, 1.354, 19.871], [7.516, 3.071, 21.53], [5.144, 1.915, 13.242], [0.649, 10.099, 17.952], [8.93, 8.319, 22.012], [6.268, 3.072, 23.117], [5.451, 6.598, 17.779], [2.18, 2.946, 19.46], [-0.126, 8.32, 23.536], [3.681, 8.324, 22.012], [4.796, 10.073, 21.726], [3.0, 4.802, 19.852], [4.442, 6.154, 16.129], [5.994, 10.142, 17.708], [-0.126, 1.322, 23.539], [7.516, 6.575, 21.53], [6.114, 1.377, 19.519], [0.399, 7.723, 16.537], [4.762, 8.604, 17.974], [2.315, 4.825, 23.488], [7.053, 6.557, 19.369], [-0.456, 6.568, 21.726], [4.262, 8.142, 15.982], [3.502, 8.259, 19.697], [0.349, 6.193, 18.889], [7.313, 10.135, 19.342], [8.675, 8.372, 19.86], [-0.454, 3.072, 21.726], [2.265, 10.071, 21.528], [8.667, 1.371, 19.813], [8.931, 4.82, 22.013], [3.03, 2.576, 17.681], [6.126, 4.825, 19.686], [-0.458, 1.269, 18.261], [0.89, 7.567, 12.47], [7.566, 1.325, 23.488], [1.017, 10.07, 23.113], [-0.491, 8.362, 18.283], [0.942, 1.29, 19.734], [3.426, 10.162, 17.882], [8.931, 1.322, 22.012], [5.123, 1.322, 23.542], [6.267, 6.573, 23.115], [7.129, 3.173, 19.487], [2.316, 8.322, 23.487], [2.187, 6.634, 19.459], [2.315, 1.324, 23.481], [8.702, 10.114, 17.818], [7.562, 4.823, 23.485], [3.681, 4.823, 22.013], [8.708, 4.708, 19.838], [7.566, 8.322, 23.488], [7.515, 10.073, 21.531], [9.633, 4.948, 18.037], [4.795, 3.072, 21.728], [2.266, 6.572, 21.53], [5.124, 8.325, 23.539], [8.355, 3.197, 17.673], [-0.458, 10.071, 21.726], [6.168, 8.387, 19.508], [3.683, 1.322, 22.01], [6.269, 10.072, 23.117], [4.795, 6.574, 21.725], [4.082, 10.301, 13.781], [2.678, 1.204, 12.639], [6.076, 2.974, 17.519], [6.708, 8.193, 14.075], [2.606, 6.395, 17.435], [6.798, 6.804, 14.046], [7.46, 2.425, 15.588], [3.432, 3.828, 14.346], [6.768, 9.388, 13.485], [8.824, 0.988, 14.937], [6.992, 9.657, 12.166], [3.534, 4.336, 15.6], [3.007, 8.429, 14.077], [1.448, 9.976, 13.217], [0.49, 5.095, 16.314], [0.492, 3.317, 18.32], [1.562, 3.123, 16.186], [7.248, 2.87, 16.818], [-0.115, 1.658, 16.228], [2.334, 6.581, 14.979]]}, "run_times": ["melt and quench of 2 cells with the learned potential PET-MAD, 64 runs (164 atoms): 2,114 to 5,485 s each on 4 vCPUs (AMD EPYC, Intel Xeon).", "r²SCAN relaxation, 128 runs (164 atoms): 118 to 1,173 s each on 16 vCPUs (AMD EPYC, Intel Xeon).", "HSE06 single point, 4 runs (164 atoms): 602 to 1,145 s each on 16 vCPUs (Intel Xeon)."]}